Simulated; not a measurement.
{"formula": "BaIr2BP", "space_group": "I4mm", "property": "plasma frequency and Fermi velocity", "method": {"name": "r²SCAN", "program": "The DFT code and BoltzTraP2 26.3.1", "known_error": "In our tests on 28 metals, its plasma frequencies missed the measured ones by 13% in the median and were mostly too high, most of all in the magnets Fe and FeSn, at 1.7 and 2.6 times the measured."}, "notes": ["BoltzTraP2 interpolated the bands from 210 irreducible k-points. The sums over the Fermi surface are at 300 K, without spin–orbit coupling. The plasma frequency is Drude's, unscreened. All electrons are taken to have one mean free path λ, which isn't calculated. Correlations that make electrons heavier are left out."], "values": {"plasma_frequency_eV": 2.76, "rms_fermi_velocity_1e5_m_per_s": 4.87, "resistivity_times_mean_free_path_1e-16_ohm_m2": 32.2, "lowest_plasma_frequency_eV": 2.67, "highest_plasma_frequency_eV": 2.93, "resistivity_times_mean_free_path_along_best_axis_1e-16_ohm_m2": 28.2, "resistivity_times_mean_free_path_along_worst_axis_1e-16_ohm_m2": 34.7}, "structure": {"cell": {"a": 3.941, "c": 12.062}, "sites": [["Ba", "2a", 0, 0, 0], ["Ir", "4b", 0, 0.5, 0.2475], ["B", "2a", 0, 0, 0.6781], ["P", "2a", 0, 0, 0.3515]], "relaxed_in": "r²SCAN", "starting_structure": "a calculated one from the Open Quantum Materials Database"}, "ground_state": {"method": "r²SCAN", "program": "dft", "energy_above_hull_meV_per_atom": 0, "magnetic_order": "none"}, "notes_on_the_results": {"notes": ["The plasma frequency is 2.67 eV in the ab plane and 2.93 along c, with a root mean square of 2.76. On their own k-mesh, these sums have 0.23 states per eV and atom at the Fermi level.", "The resistivity times λ is 34.7 × 10⁻¹⁶ Ω m² in the ab plane and 28.2 along c, with a harmonic mean of 32.2."]}, "run_times": {"this_property": ["r²SCAN single point with band energies, 3 runs (5 atoms, 512 k-points): from 16 s (bands at 87 k-points) to 29 s (bands at 320 k-points) on 4 vCPUs (AMD EPYC), summing to 69 s.", "BoltzTraP2, band interpolation and Boltzmann transport, 2 runs (5 atoms, 4 bands): 3 s (87 irreducible k-points) and 3 s (210 irreducible k-points) on 4 vCPUs (Intel Xeon).", "Together these used 5.0 vCPU-minutes."]}}